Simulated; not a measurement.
{"formula": "Cs2Cd2S3", "space_group": "C2/m", "property": "relaxed structure and formation energy", "method": {"name": "r²SCAN+rVV10", "program": "dft", "known_error": "On compounds with a large volume per atom in our tests, it missed measured formation enthalpies by 0.06 eV per atom and volumes by 1.7% on average. Its competing phases and elements may have used any of our builds. Put on one zero, their energies agreed within 0.13 meV per atom in nine of ten, but about one magnetic run in fifty ended in another state."}, "notes": ["A learned potential took the relaxation's first steps, and DFT finished it. No distortion of lower symmetry was looked for, except any that an order of spins or orbitals brings, so the crystal may be unstable against one.", "The hull is built from a list of measured and predicted phases of these elements, in the same method. Most of those were relaxed by a learned potential and then loosely by DFT, which in a few left the potential's cell as it was.", "A label such as S1 counts that element's sites, in the structure's order.", "The formation energy is relative to bcc Cs, hcp Cd and orthorhombic S₈.", "Our list of phases has no other structure of this formula, so none was compared.", "The gap in r²SCAN+rVV10 is typically 20 to 30% too narrow, by our tests."], "structure": {"cell": {"a": 14.136, "b": 4.253, "c": 8.664, "beta": 124.07}, "sites": [["Cs", "4i", 0.4352, 0, 0.6522], ["Cd", "4i", 0.1962, 0, 0.0775], ["S", "2a", 0, 0, 0], ["S", "4i", 0.1857, 0, 0.7599]], "relaxed_in": "r²SCAN+rVV10", "before_relaxation": {"source": "a calculated one from the Alexandria database", "space_group": "C2/m", "cell": {"a": 14.498, "b": 4.339, "c": 8.768, "beta": 123.96}, "sites": [["Cs", "4i", 0.4371, 0, 0.6581], ["Cd", "4i", 0.1944, 0, 0.0755], ["S", "2a", 0, 0, 0], ["S", "4i", 0.19, 0, 0.7645]]}}, "values": {"formation_energy_eV_per_atom": -1.097, "energy_above_hull_meV_per_atom": 29, "cohesive_energy_eV_per_atom": 3.02, "band_gap_eV": 1.85, "gap_is_direct": true, "least_direct_gap_eV": 1.85, "density_g_per_cm3": 4.52, "volume_Å3_per_atom": 30.82, "magnetic_order": "none", "dimensions_of_bonding": 3, "is_polar": false, "nearest_neighbours_Å": {"Cd–S": 2.46, "Cs–S": 3.37}, "neighbours": {"Cs": "7 S at 3.37 to 4.12 Å, 1 Cs at 3.96 Å and 6 Cd at 4.06 to 4.35 Å [1 more S at 4.91 Å]", "Cd": "4 S (1 at 2.46, 2 at 2.58 and 1 at 2.67 Å) [CdS₄ tetrahedron, angles 102 to 116°]", "S1": "2 Cd at 2.46 Å (180° apart) and 4 Cs at 3.37 Å", "S2": "3 Cd (2 at 2.58 and 1 at 2.67 Å) and 5 Cs (2 at 3.65, 2 at 3.77 and 1 at 4.12 Å)"}, "shortest_distances_of_other_pairs_Å": {"Cd–Cd": 3.31}, "lowest_mixture_of_other_formulas": [{"formula": "Cs2Cd3S4", "space_group": "Ibam", "share_of_atoms": 0.643, "formation_energy_eV_per_atom": -1.071, "structure_is_by_analogy": true}, {"formula": "Cs2CdS2", "space_group": "Ibam", "share_of_atoms": 0.357, "formation_energy_eV_per_atom": -1.222, "structure_is_from": "OQMD"}], "energy_above_that_mixture_meV_per_atom": 29}, "notes_on_the_results": {"notes": ["Through its 4 S, Cd shares edges with 2 Cd, and corners with 3 Cd (Cd–S–Cd 111 to 180°). That count leaves out Cs.", "The relaxed crystal is itself among the listed phases, one from Alexandria.", "No moments survive from a start with parallel spins.", "The band gap is direct, at Γ."]}, "run_times": {"relaxation_and_ground_state": ["The learned potential PET-MAD, first guess at the structure, which DFT may not use (7 atoms): 10 s on 4 vCPUs (AMD EPYC).", "r²SCAN+rVV10 single point (7 atoms, 48 k-points, spin-polarised): 11 s on 4 vCPUs (Intel Xeon 6975P-C).", "r²SCAN+rVV10 single point (7 atoms, 200 k-points): 9 s on 16 vCPUs (AMD EPYC).", "r²SCAN+rVV10 relaxation (7 atoms, 48 k-points, 5 steps): 17 s on 4 vCPUs (Intel Xeon Platinum 8259CL).", "r²SCAN+rVV10 single point with band energies (7 atoms, 48 k-points, bands at 87 k-points): 5 s on 16 vCPUs (AMD EPYC).", "r²SCAN+rVV10 single point with band energies (7 atoms, 48 k-points, bands at 11 k-points): 9 s on 4 vCPUs (Intel Xeon Platinum 8259CL).", "Together these used 6.9 vCPU-minutes."]}}